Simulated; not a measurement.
{"formula": "HfFeRhGa", "space_group": "F-43m", "property": "magnetic ground state among collinear orders", "method": {"name": "r²SCAN", "program": "dft", "known_error": "On metals of V to Ni other than oxides and halides in our tests, it told rightly whether a magnet has a net moment or is an antiferromagnet in 82 of 96, made strong magnets' net moments 14% too large on average, and gave moments to 13 of 22 that have no magnetic order. Its competing phases and elements may have used one too. Put on one zero, their energies agreed within 0.13 meV per atom in nine of ten, but about one magnetic run in fifty ended in another state."}, "notes": ["The moments are spins alone, and a site's is that within a sphere whose radius is about 0.4 of its atom's shortest bond.", "The values with spin–orbit coupling rest on a further run, with no atom moved and the spins started along c. All the others leave it out.", "r²SCAN puts the magnetic metals Cr, Fe and Co too low in energy beside many of their compounds, so one that has been made can seem unstable, most of all where that element is among its competing phases.", "Plain r²SCAN's moments in the antiferromagnetic metals that we tested were about right where the measured ones are large, but 1 to 2 μB too high where those are about 2 μB or less. Plain r²SCAN also gives moments, small or large, to many metals that have no magnetic order."], "structure": {"cell": {"a": 6.139}, "sites": [["Hf", "4a", 0, 0, 0], ["Fe", "4c", 0.25, 0.25, 0.25], ["Rh", "4d", 0.75, 0.75, 0.75], ["Ga", "4b", 0.5, 0.5, 0.5]], "relaxed_in": "r²SCAN", "starting_structure": "a calculated one from the Open Quantum Materials Database"}, "values": {"magnetic_order": "antiferromagnetic", "kind_of_order_is_decided_in_this_method": true, "net_moment_μB_per_formula_unit": 0.0, "site_moments_μB": {"Hf": [0.04, -0.04], "Fe": [1.08, -1.08]}, "with_spin_orbit": {"sizes_of_spin_moments_μB": {"Fe": 1.07}}, "without_it_on_the_same_k_points": {"sizes_of_spin_moments_μB": {"Fe": 1.07}}}, "ground_state": {"method": "r²SCAN", "program": "dft", "energy_above_hull_meV_per_atom": 107}, "notes_on_the_results": {"notes": ["Spins are opposed in half of the Fe–Fe pairs at 4.34 Å and in all at 6.14 Å. The spins form alternating (111) layers, 3.5 Å apart.", "This is the lowest state found from six collinear starts. With the two compared states relaxed and with the full k-points, this state lies 30 meV per Fe below the state without moments."]}}